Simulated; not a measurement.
{"formula": "TiCoZn2", "space_group": "P2_1/m", "property": "altermagnetism and spin splitting", "method": {"name": "r²SCAN", "program": "dft", "known_error": "Its classing of a given order agreed with a second analysis for all 137 antiferromagnets in our tests, so it is as sure as the calculated order and structure."}, "notes": ["The remaining notes are on the crystal's structure and ground state.", "r²SCAN puts the magnetic metals Cr, Fe and Co too low in energy beside many of their compounds, so one that has been made can seem unstable, most of all where that element is among its competing phases.", "r²SCAN can give a metal moments that are too large, or that the real one lacks, and can choose the wrong order."], "values": {"is_altermagnet": false, "largest_spin_moment_within_a_sphere_μB": 1.46}, "structure": {"cell": {"a": 5.276, "b": 4.18, "c": 5.369, "beta": 114.29}, "sites": [["Ti", "2e", 0.1395, 0.25, 0.3715], ["Co", "2e", 0.6502, 0.25, 0.361], ["Zn", "2e", 0.1945, 0.25, 0.8777], ["Zn", "2e", 0.6623, 0.25, 0.8394]], "relaxed_in": "r²SCAN", "starting_structure": "a calculated one from the Alexandria database"}, "ground_state": {"method": "r²SCAN", "program": "dft", "energy_above_hull_meV_per_atom": 61, "magnetic_order": "antiferromagnetic"}, "notes_on_the_results": {"notes": ["In the calculated order, spins are parallel out to 3.33 Å, and opposed in all of the Co–Co pairs at 3.96 Å and in none at 4.10 Å. The real crystal's pattern can be another.", "It isn't an altermagnet, since a translation takes one spin's atoms to the other's, which makes the two spins' bands the same at every k-point. None of the orders that were searched is one."]}}